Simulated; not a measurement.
{"formula": "Ba2Au3SnSb4", "space_group": "P-4m2", "property": "orbital make-up of the electronic states", "method": {"name": "r²SCAN+rVV10, with Löwdin's projections of the states", "program": "our DFT code", "known_error": "In our tests on 61 crystals, our DFT code and VASP agreed within 0.05 eV on a centre and 1 point on a share nine times in ten, but another choice of orbitals often changes a share by 10 to 60% of itself, and typically moves a centre by 0.1 eV, or by 0.3 for an early metal's d and 0.7 for a metal's p."}, "notes": ["Our DFT code projects the states on free atoms' orbitals, made orthogonal by Löwdin's method, and our own script averages over energy, so counts and shares are approximate.", "A shell's centre is the mean energy of the middle 80% of its filled states, over all its element's atoms, and its marks are the means around their 10% and 90% points. Its count includes its share of the bonds, so a formally empty shell has one too.", "Energies are from the Fermi level, and states are counted down to −12 eV, or −17 for Ba 5p, Sn 5s, Sn 5p, Sb 5s and Sb 5p. A shell may have gaps between its marks, so its centre is a mean and needn't be a level. Weight in a distant band can pull a mark far out, and the centre too.", "Densities of states are of both spins, and are converged to about 5%, except beside narrow peaks and in dips. Those at the Fermi level are averaged over about 0.1 eV, so beside a steep edge they take in its tail.", "The rest of the states lies in shells that aren't named, such as most elements' outer s, or in no orbital, as between the atoms. Most metals' empty p shells aren't projected on, so their neighbours' counts and shares take in part of that weight.", "The empty d shell of Ba is projected on for the shares, and not for the counts.", "The d shell of Ba is wide enough to take in part of the neighbours' states, so its weight at the Fermi level can be too high.", "These states are calculated without spin–orbit coupling, which would split Au 5d, Ba 5p, Sb 5p and Sn 5p."], "values": {"filled_shells": {"Ba 5p": {"electrons_per_atom": 6.0, "centre_eV": -14.27, "lower_mark_eV": -14.4, "upper_mark_eV": -13.9}, "Au 5d": {"electrons_per_atom": 9.7, "centre_eV": -4.91, "lower_mark_eV": -5.9, "upper_mark_eV": -3.3}, "Sn 5s": {"electrons_per_atom": 1.6, "centre_eV": -7.43, "lower_mark_eV": -11.3, "upper_mark_eV": -2.0}, "Sn 5p": {"electrons_per_atom": 2.7, "centre_eV": null, "lower_mark_eV": null, "upper_mark_eV": -0.8}, "Sb 5s": {"electrons_per_atom": 1.8, "centre_eV": -9.6, "lower_mark_eV": -11.2, "upper_mark_eV": -3.4}, "Sb 5p": {"electrons_per_atom": 3.8, "centre_eV": -3.32, "lower_mark_eV": -6.6, "upper_mark_eV": -0.8}}, "states_at_the_fermi_level_per_eV_per_atom": 0.26, "mean_states_per_eV_per_atom_in_ranges_from_the_fermi_level": {"−1.5 to 0 eV": 0.41, "−0.3 to 0 eV": 0.32, "0 to 0.3 eV": 0.28, "0 to 1.5 eV": 0.42}, "shares_at_the_fermi_level_percent": {"Sb 5p": 47, "Ba 5d": 12, "Sn 5p": 11, "Au 5d": 10, "Sb 5s": 6, "Sn 5s": 3, "the rest": 11}, "states_at_the_fermi_level_per_eV_per_atom_of_its_element": {"Ba 5d": 0.16, "Au 5d": 0.089, "Sn 5s": 0.074, "Sn 5p": 0.29, "Sb 5s": 0.041, "Sb 5p": 0.31}}, "structure": {"cell": {"a": 5.116, "c": 10.628}, "sites": [["Ba", "2g", 0, 0.5, 0.2549], ["Au", "1a", 0, 0, 0], ["Au", "2g", 0, 0.5, 0.6131], ["Sn", "1b", 0.5, 0.5, 0], ["Sb", "1c", 0.5, 0.5, 0.5], ["Sb", "1d", 0, 0, 0.5], ["Sb", "2g", 0, 0.5, 0.8707]], "relaxed_in": "r²SCAN+rVV10", "starting_structure": "a calculated one from the Alexandria database"}, "ground_state": {"method": "r²SCAN+rVV10", "program": "our DFT code", "energy_above_hull_meV_per_atom": 87, "magnetic_order": "none"}, "notes_on_the_results": {"notes": ["Part of Sn 5p lies far down, among the s bands, which pull its lower mark down to −10.2 eV, and can pull its centre too, which comes out at −4.06 eV, so neither is given as a value.", "Within 1.5 eV of the Fermi level the density of states, per eV and atom and averaged over about 0.1 eV, is highest (0.82) at +1.40 eV. Within 1.5 eV of the Fermi level it is lowest (0.26) at the Fermi level."]}, "run_times": {"this_property": ["Our DFT code, r²SCAN+rVV10 single point with density of states, 2 runs (10 atoms, 196 k-points, 1,183-point k-mesh for the density of states): 24 to 57 s each on 16 vCPUs.", "Of these, the runs added for the analysis of the shells (methods run: r²SCAN+rVV10) used 15 vCPU-minutes.", "Of these, the runs added for the analysis of the Fermi level (methods run: r²SCAN+rVV10) used 6.4 vCPU-minutes.", "A calculation may also rest on runs that weren't added for it."]}}